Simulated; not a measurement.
{"formula": "Li3Mn5Cr3O16", "space_group": "Cm", "property": "relaxed structure and formation energy", "method": {"name": "r²SCAN+U (U = 1.7 eV on Mn and 1 eV on Cr)", "program": "dft", "known_error": "On oxides and halides with a U in our tests, it missed measured formation enthalpies by 0.03 eV per atom and volumes by 1% on average. Its competing phases and elements may have used any of our builds. Put on one zero, their energies agreed within 0.13 meV per atom in nine of ten, but about one magnetic run in fifty ended in another state."}, "notes": ["A learned potential took the relaxation's first steps, and DFT finished it. No distortion of lower symmetry was looked for, except any that an order of spins or orbitals brings, so the crystal may be unstable against one.", "The hull is built from a list of measured and predicted phases of these elements, in the same method. Most of those were relaxed by a learned potential and then loosely by DFT, which in a few left the potential's cell as it was.", "The energies of the metals with a U, and of O₂, F₂ and Cl₂, each have a shift that is fitted to measured formation enthalpies.", "A label such as Li1 counts that element's sites, in the structure's order.", "The formation energy is relative to bcc Li, Mn's fitted energy, Cr's fitted energy and O₂'s fitted energy.", "Our list of phases has no other structure of this formula, so none was compared.", "The relaxed crystal is itself among the listed phases, one from the Materials Project.", "In our tests on oxides, the gap in r²SCAN with a U missed measured ones by 0.5 eV on average, and was about as often too wide as too narrow.", "r²SCAN+U can choose the wrong magnetic order, or give one to a crystal that really has none."], "structure": {"cell": {"a": 10.108, "b": 5.739, "c": 9.964, "beta": 109.12}, "sites": [["Li", "2a", 0, 0, 0], ["Li", "2a", 0.1339, 0, 0.3741], ["Li", "2a", 0.5026, 0, 0.5077], ["Mn", "2a", 0.3163, 0, 0.9363], ["Mn", "4b", 0.3174, 0.2519, 0.1886], ["Mn", "4b", 0.3168, 0.2499, 0.6904], ["Cr", "2a", 0.0672, 0, 0.6913], ["Cr", "2a", 0.5687, 0, 0.1876], ["Cr", "2a", 0.8177, 0, 0.44], ["O", "2a", 0.2031, 0, 0.5841], ["O", "2a", 0.213, 0, 0.0707], ["O", "2a", 0.4186, 0, 0.8069], ["O", "2a", 0.4319, 0, 0.2937], ["O", "2a", 0.7069, 0, 0.087], ["O", "2a", 0.7108, 0, 0.5763], ["O", "2a", 0.9247, 0, 0.3024], ["O", "2a", 0.9298, 0, 0.7949], ["O", "4b", 0.2017, 0.2683, 0.3038], ["O", "4b", 0.2058, 0.2217, 0.8104], ["O", "4b", 0.4309, 0.2252, 0.0681], ["O", "4b", 0.4331, 0.2696, 0.5748]], "relaxed_in": "r²SCAN+U (U = 1.7 eV on Mn and 1 eV on Cr)", "before_relaxation": {"source": "a calculated one from the Alexandria database", "space_group": "Cm", "cell": {"a": 10.284, "b": 5.853, "c": 10.199, "beta": 109.02}, "sites": [["Li", "2a", 0, 0, 0], ["Li", "2a", 0.1361, 0, 0.3745], ["Li", "2a", 0.5032, 0, 0.5079], ["Mn", "2a", 0.3178, 0, 0.9374], ["Mn", "4b", 0.3184, 0.2514, 0.1883], ["Mn", "4b", 0.3188, 0.2499, 0.6915], ["Cr", "2a", 0.0695, 0, 0.6928], ["Cr", "2a", 0.5694, 0, 0.1871], ["Cr", "2a", 0.8192, 0, 0.4404], ["O", "2a", 0.205, 0, 0.5854], ["O", "2a", 0.2141, 0, 0.0711], ["O", "2a", 0.4198, 0, 0.8075], ["O", "2a", 0.4329, 0, 0.2933], ["O", "2a", 0.7082, 0, 0.0872], ["O", "2a", 0.7136, 0, 0.5772], ["O", "2a", 0.9248, 0, 0.3022], ["O", "2a", 0.9316, 0, 0.7956], ["O", "4b", 0.2033, 0.2706, 0.304], ["O", "4b", 0.2072, 0.2212, 0.8109], ["O", "4b", 0.4322, 0.2247, 0.0685], ["O", "4b", 0.4348, 0.272, 0.5757]]}}, "values": {"formation_energy_eV_per_atom": -2.132, "energy_above_hull_meV_per_atom": 12, "band_gap_eV": 1.31, "gap_is_direct": false, "least_direct_gap_eV": 1.33, "density_g_per_cm3": 4.3, "volume_Å3_per_atom": 10.11, "magnetic_order": "ferrimagnetic", "kind_of_order_is_decided_in_this_method": true, "net_moment_μB_per_formula_unit": 18.0, "dimensions_of_bonding": 3, "is_polar": true, "nearest_neighbours_Å": {"Mn–O": 1.88, "Li–O": 1.91, "Cr–O": 1.97}, "neighbours": {"Li1, Li2 and Li3": "4 O at 1.91 to 2.03 Å [LiO₄ tetrahedron]", "Mn1, Mn2 and Mn3": "6 O at 1.88 to 1.95 Å [MnO₆ octahedron, angles 82 to 97°]", "Cr1, Cr2 and Cr3": "6 O at 1.97 to 2.01 Å [CrO₆ octahedron, angles 80 to 100°]", "O1, O4, O6, O7, O8 and O11": "2 Mn at 1.92 to 1.93 Å, 1 Li at 1.93 to 2.01 Å and 1 Cr at 1.98 to 2.01 Å", "O2": "3 Mn (2 at 1.94 and 1 at 1.95 Å) and 1 Li at 2.03 Å", "O3": "3 Mn (1 at 1.90 and 2 at 1.92 Å)", "O5 and O10": "2 Mn at 1.88 to 1.90 Å and 1 Cr at 1.97 Å", "O9 and O12": "1 Mn at 1.89 to 1.90 Å, 1 Li at 1.91 Å and 2 Cr at 1.97 to 1.99 Å"}, "shortest_distances_of_other_pairs_Å": {"Mn–Mn": 2.84, "Mn–Cr": 2.88, "Cr–Cr": 2.91, "Li–Mn": 3.34, "Li–Cr": 3.35, "Li–Li": 3.52}, "lowest_mixture_of_other_formulas": [{"formula": "LiMnCrO4", "space_group": "Imma", "share_of_atoms": 0.778, "formation_energy_eV_per_atom": -2.232, "structure_is_from": "the Materials Project"}, {"formula": "MnO2", "space_group": "P4_2/mnm", "share_of_atoms": 0.222, "formation_energy_eV_per_atom": -1.836, "structure_is_from": "the Materials Project"}], "energy_above_that_mixture_meV_per_atom": 12}, "notes_on_the_results": {"notes": ["Through its 4 O, Li1 shares corners with 9 Mn and 3 Cr. Through their 4 O, Li2 and Li3 each share corners with 6 Mn and 6 Cr. Through its 6 O, Mn1 shares edges with 4 Mn and 2 Cr, and corners with 3 Li. Through its 6 O, Mn2 shares edges with 3 Mn and 3 Cr, and corners with 5 Li. Through its 6 O, Mn3 shares edges with 3 Mn and 3 Cr, and corners with 4 Li. Through its 6 O, Cr1 shares edges with 5 Mn and 1 Cr, and corners with 4 Li. Through its 6 O, Cr2 shares edges with 5 Mn and 1 Cr, and corners with 5 Li. Through its 6 O, Cr3 shares edges with 4 Mn and 2 Cr, and corners with 6 Li.", "Occupations of the d shells' natural orbitals, out of 1 for each spin, with U = 1 eV on Cr and 1.7 eV on Mn: Mn1, majority 0.99 × 3, 0.52, 0.51 and minority 0.32, 0.31, 0.13, 0.10 × 2; Mn2, majority 1.00, 0.99 × 2, 0.52, 0.50 and minority 0.33, 0.31, 0.12, 0.11, 0.10; Mn3, majority 1.00, 0.99 × 2, 0.52, 0.49 and minority 0.33, 0.31, 0.13, 0.11, 0.10; Cr1, majority 0.97 × 3, 0.33, 0.31 and minority 0.25, 0.24, 0.10, 0.08 × 2. Other sites are left out.", "The band gap is indirect, from a point near k = (0.03, 0.44, −0.03) to the zone-boundary point k = (1, 0, 0). Both edges of the gap belong to the majority spin. The least direct gap within one spin lies at the zone-boundary point k = (0.5, 0.5, −0.5). Here k is in the reciprocal axes of the conventional cell."]}, "run_times": {"relaxation_and_ground_state": ["The learned potential PET-OMat, first guess at the structure, which DFT may not use (27 atoms): 13 s on 4 vCPUs (AMD EPYC).", "r²SCAN+U single point, 19 runs (27 atoms, 32 k-points): from 21 s (light settings) to 96 s (spin-polarised) on 4 vCPUs (Intel Xeon), summing to 16 min.", "r²SCAN+U single point, 34 runs (spin-polarised): from 8 s (54 atoms, 16 k-points, light settings) to 2.1 min (54 atoms, 80 k-points) on 16 vCPUs, summing to 19 min.", "r²SCAN+U relaxation, 4 runs (spin-polarised): from 27 s (27 atoms, 32 k-points, 5 steps) to 76 s (54 atoms, 16 k-points, 5 steps) on 16 vCPUs (Intel Xeon), summing to 3.2 min.", "r²SCAN+U single point with band energies, 3 runs (27 atoms, 160 k-points, spin-polarised): from 33 s (bands at 30 k-points) to 1.8 min (bands at 54 k-points) on 16 vCPUs, summing to 3.7 min.", "Together these used 7.9 vCPU-hours."]}}